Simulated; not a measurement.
{"formula": "SrMg2S3", "space_group": "P-3m1", "property": "point defect", "of": {"defect": "F on S's site", "site": ["S", "2d", "1/3", "2/3", 0.8029]}, "method": {"name": "r²SCAN supercell at one k-point, searched from several starting structures in PBEsol, corrected for its size, and set against HSE06's band edges", "program": "VASP 6.6.1, with our DFT code for the band edges and the permittivity, and pydefect 0.10.1 for the correction"}, "notes": ["Charges from +1 to −1 were calculated, in a supercell of 54 atoms whose images lie 11.6 Å apart. There, at one mean-value k-point, away from Γ, VASP relaxed eleven defect structures with PBEsol, and then, with r²SCAN, the best at each charge that the defect held. A relaxation stops, often at its first step in the second functional, once it is predicted to gain under 4 meV more in the first or 8 meV in the second, and that gain is counted. One that runs out of steps may have up to 50 meV left. The size correction (after Kumagai and Oba) uses a static permittivity of 13.7 to 15.2 by axis. Of two sites it is on the one that is lowest at a charge of +1, by 0.26 eV in PBEsol. Its other charges were started only there, and on another site its levels may differ.", "The remaining notes are on the crystal's structure and ground state.", "The gap in r²SCAN is typically 20 to 30% too narrow, by our tests."], "caution": "Some of these results are doubtful; see the notes after them.", "values": {"host_band_gap_eV": 3.54, "stable_charges": [1, 0], "transition_levels": [{"charges": "+1/0", "above_valence_band_eV": 3.5, "below_conduction_band_eV": 0.03, "kind": "shallow donor"}], "formation_energy_with_fermi_level_at_valence_band_top_eV": {"+1": -1.94, "0": 1.56}, "formation_energy_with_fermi_level_in_mid_gap_eV": -0.17, "growth_for_these_energies": {"favours_the_defect": "most", "chemical_potentials_from_elements_at_0_K_eV": {"F": -5.75, "S": -3.35}, "in_equilibrium_with": ["the phases into which the crystal would decompose, in its place", "elemental Mg", "solid MgS from the Materials Project", "solid MgF₂ from the Materials Project"]}}, "structure": {"cell": {"a": 3.875, "c": 9.542}, "sites": [["Sr", "1a", 0, 0, 0], ["Mg", "2d", "1/3", "2/3", 0.3461], ["S", "1b", 0, 0, 0.5], ["S", "2d", "1/3", "2/3", 0.8029]], "relaxed_in": "r²SCAN", "starting_structure": "a calculated one from the Open Quantum Materials Database"}, "ground_state": {"method": "r²SCAN", "program": "our DFT code", "energy_above_hull_meV_per_atom": 76, "magnetic_order": "none"}, "notes_on_the_results": {"notes": ["Aligned by the mean electrostatic potential, HSE06's valence-band top lies 0.43 eV below r²SCAN's, and its conduction-band bottom 0.12 eV above r²SCAN's, whose gap is 2.99 eV with the supercell's settings. Unless it is said below, a deep level stays put while those edges move, so its depth changes by that edge's shift.", "The level (+1/0) is shallow: no deeper state of its electron was found by a search that began in PBEsol, and a hydrogen-like model with a calculated band mass of 0.49 free-electron masses binds it by roughly 0.031 eV.", "At a charge of +1, it has 3 Sr at 2.42 Å, where S had 3 Mg at 2.65 Å and 3 Sr at 2.92 Å (of which 3 Mg are now 3.49 Å away), and lies 0.9 Å off the site.", "These energies put the crystal 76 meV per atom above its competing phases of other formulas, so it is taken as level with them, which narrows the chemical potentials' range or fixes them.", "At a charge of −1 the extra electrons spread widely from each of the search's usual starting structures that settled in PBEsol, whose conduction band lies too low. So four distorted starting structures were relaxed again at a k-point where that band lies 0.14 eV higher. None gave a settled structure with those electrons localised in the gap. A DX centre isn't ruled out.", "F₂ is taken as no richer than at 1000 K and 1 bar, and all else is at 0 K. With the Fermi level less than 1.94 eV above the valence-band top its energy is below zero, so it would form until it had pushed the Fermi level back. No growth is in equilibrium with so unstable a crystal. Its own atoms' chemical potentials are on average 0.08 eV higher than those that are used, and one element's may be many times that, which would shift the formation energies, but not the levels.", "Only the nearest neighbours are listed, so longer bonds may be left out. HSE06 often makes so wide a gap too narrow, by a few tenths of an eV or, in the widest, by over 2 eV, so levels may lie further from one edge or both than is given, and one just inside the true gap may be missed. The edges' error also passes into the formation energies of charged states, and of those with a shallow or localised carrier."], "on_the_method": {"known_error": "Twenty donors' levels were 0.15 eV from measured ones on average, but the seven deeper than 0.1 eV were 0.4 off and the worst 1.4; formation energies were 0.5 eV off for Schottky and Frenkel pairs, nearly all in halides, and a like calculation of neutral oxygen vacancies was 0.8 eV off."}}, "run_times": {"this_property": ["Our DFT code, r²SCAN single point (6 atoms, 72 k-points): 7 s on 4 vCPUs (Intel Xeon).", "Our DFT code, HSE06 single point with band energies (6 atoms, 50 k-points, bands at 2 k-points): 9 s on 16 vCPUs (AMD EPYC).", "Our DFT code, r²SCAN single point with band energies (6 atoms, 144 k-points, bands at 4 k-points): 8 s on 4 vCPUs (Intel Xeon).", "Our DFT code, r²SCAN DFPT Γ-point phonons, permittivity and Born charges with their ground state (6 atoms, 72 k-points, further k-points of its own for the field's response): 21 s on 4 vCPUs (Intel Xeon).", "pydefect, finite-size charge corrections, 10 runs: 2 to 3 s each on 4 vCPUs (AMD EPYC), summing to 27 s.", "Its runs, timed or not, include those on the perfect crystal, and any on an element, but not those behind its hull of competing phases."]}}